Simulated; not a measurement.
{"formula": "C4H18CaCl2O8", "space_group": "C2/c", "property": "orbital make-up of the electronic states", "method": {"name": "r²SCAN+rVV10, with Löwdin's projections of the states", "program": "our DFT code", "known_error": "In our tests on 61 crystals, our DFT code and VASP agreed within 0.05 eV on a centre and 1 point on a share nine times in ten, but another choice of orbitals often changes a share by 10 to 60% of itself, and typically moves a centre by 0.1 eV, or by 0.3 for an early metal's d and 0.7 for a metal's p."}, "notes": ["Our DFT code projects the states on free atoms' orbitals, made orthogonal by Löwdin's method, and our own script averages over energy, so counts and shares are approximate.", "A shell's centre is the mean energy of the middle 80% of its filled states, over all its element's atoms, and its marks are the means around their 10% and 90% points. Its count includes its share of the bonds, so a formally empty shell has one too.", "What a shell has below the lowest energy that is counted, as in the 2s bands of N, O and F, is left out, so its count can be short.", "Energies are from the valence-band top, and states are counted down to −12 eV. A shell may have gaps between its marks, so its centre is a mean and needn't be a level. Weight in a distant band can pull a mark far out, and the centre too.", "The shares of the highest filled and the lowest empty state are means over any states that are degenerate with them. Those within 0.3 eV can differ, since a flatter band nearby can outweigh that state.", "The empty d shell of Ca is projected on for the shares, and not for the counts.", "The d shell of Ca is wide enough to take in part of the neighbours' states, so its weight in the filled states can be too high.", "The remaining notes are on the crystal's structure and ground state.", "The gap in r²SCAN+rVV10 is typically 20 to 30% too narrow, by our tests."], "caution": "Some of these results are doubtful; see the notes after them.", "structure": {"cell": {"a": 12.408, "b": 10.774, "c": 8.918, "beta": 93.53}, "sites": [["Ca", "4e", 0, 0.2337, 0.25], ["H", "8f", 0.0353, 0.4502, 0.6552], ["H", "8f", 0.0572, 0.2906, 0.9262], ["H", "8f", 0.09, 0.0979, 0.5428], ["H", "8f", 0.1095, 0.0207, 0.3982], ["H", "8f", 0.1613, 0.1473, 0.0395], ["H", "8f", 0.1809, 0.3483, 0.5408], ["H", "8f", 0.1885, 0.49, 0.9998], ["H", "8f", 0.2009, 0.3907, 0.2838], ["H", "8f", 0.2273, 0.1863, 0.1822], ["C", "8f", 0.0287, 0.4422, 0.533], ["C", "8f", 0.141, 0.4256, 0.4799], ["O", "8f", 0.0341, 0.3362, 0.0132], ["O", "8f", 0.0838, 0.0999, 0.4339], ["O", "8f", 0.1291, 0.3981, 0.3225], ["O", "8f", 0.1628, 0.1399, 0.1485], ["Cl", "8f", 0.1451, 0.1664, 0.79]], "relaxed_in": "r²SCAN+rVV10", "starting_structure": "a measured one from the Crystallography Open Database"}, "values": {"filled_shells": {"H 1s": {"electrons_per_atom": 0.5, "centre_eV": -5.4, "lower_mark_eV": -8.4, "upper_mark_eV": -1.2}, "C 2p": {"electrons_per_atom": 2.6, "centre_eV": -4.61, "lower_mark_eV": -8.1, "upper_mark_eV": -0.9}, "O 2p": {"electrons_per_atom": 4.9, "centre_eV": -3.46, "lower_mark_eV": -7.3, "upper_mark_eV": -0.6}, "Cl 3p": {"electrons_per_atom": 5.6, "centre_eV": -0.81, "lower_mark_eV": -1.9, "upper_mark_eV": -0.3}}, "shares_within_0.3_eV_of_the_valence_band_top_percent": {"O 2p": 48, "Cl 3p": 27, "C 2p": 18, "H 1s": 4, "the rest": 2}, "shares_within_0.3_eV_of_the_conduction_band_bottom_percent": {"H 1s": 47, "C 2p": 6, "O 2p": 3, "Cl 3p": 1, "the rest": 42}, "shares_of_the_highest_filled_state_percent": {"O 2p": 55, "C 2p": 26, "Cl 3p": 12, "H 1s": 5, "the rest": 2}, "shares_of_the_lowest_empty_state_percent": {"H 1s": 46, "C 2p": 6, "O 2p": 3, "the rest": 44}}, "ground_state": {"method": "r²SCAN+rVV10", "program": "our DFT code", "energy_above_hull_meV_per_atom": 95, "magnetic_order": "none"}, "notes_on_the_results": {"notes": ["The rest of the states lies in shells that aren't named, such as most elements' outer s, or in no orbital, as between the atoms. At the conduction-band bottom it is so large that the named shells are a poor description. Most metals' empty p shells aren't projected on, so their neighbours' counts and shares take in part of that weight."]}, "run_times": {"this_property": ["Our DFT code, r²SCAN+rVV10 single point with density of states, 2 runs (66 atoms, 3×3×3 k-mesh, 7×7×7 k-mesh for the density of states): 98 s to 2.1 min each on 16 vCPUs (AMD EPYC).", "Of these, the runs added for the analysis of the shells (methods run: r²SCAN+rVV10) used 33 vCPU-minutes.", "Of these, the runs added for the analysis of the band edges (methods run: r²SCAN+rVV10) used 26 vCPU-minutes.", "A calculation may also rest on runs that weren't added for it."]}}